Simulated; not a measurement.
{"formula": "HfGeO4", "space_group": "I4_1/a", "property": "Seebeck coefficient against doping and temperature", "of": {"carriers": "electrons"}, "method": {"name": "Boltzmann equation at a constant relaxation time, on HSE06's bands with spin–orbit coupling, as our own script fitted them to its levels and r²SCAN's", "program": "Our DFT code and BoltzTraP2 26.3.1", "known_error": "In our only tests with gaps over 1 eV in r²SCAN, on three oxides and TiCoSb, whose gaps reach 2.2 eV, it fell short of all 14 measured coefficients, typically by a third."}, "notes": ["BoltzTraP2 interpolated the bands from 380 k-points that symmetry leaves distinct, and misses further points near the edges by about 1 meV.", "Each mass is that of one parabolic band with as many electrons and the same conductivity or Seebeck coefficient.", "The values without an axis are for grains of all orientations side by side.", "While one sign of carrier conducts, the coefficient depends on how the relaxation time changes with energy, and not on its length. The second set of values has scattering in proportion to the density of states, which in doped crystals missed measurements by more, nearly always falling short, and sometimes had the wrong sign.", "The highest power factor is sought among the dopings of 10¹⁷ to 10²¹ per cm³ that give the coefficient the carriers' own sign, and leave the Fermi level within 0.5 eV of the gap.", "Doping only moves the Fermi level in the static crystal's bands, which is crude at 10²¹ per cm³. Phonon drag and polarons are left out, and whether the crystal can be so doped or so heated isn't calculated.", "The remaining notes are on the crystal's structure and ground state.", "The gap in r²SCAN is typically 20 to 30% too narrow, by our tests."], "values": {"net_doping_per_cm3": [1e+18, 1e+19, 1e+20, 1e+21], "seebeck_coefficient_microvolt_per_K": {"300 K": [-604, -406, -216, -74], "600 K": [-698, -499, -304, -129], "900 K": [-747, -549, -352, -164]}, "seebeck_coefficient_with_scattering_by_density_of_states_microvolt_per_K": {"300 K": [-548, -351, -166, -37], "600 K": [-639, -442, -247, -84], "900 K": [-692, -494, -298, -118]}, "seebeck_coefficient_by_axis_microvolt_per_K": {"a": {"300 K": [-603, -406, -215, -73], "600 K": [-696, -498, -302, -127], "900 K": [-745, -547, -350, -162]}, "c": {"300 K": [-606, -408, -218, -79], "600 K": [-706, -508, -312, -140], "900 K": [-760, -562, -365, -179]}}, "conductivity_over_relaxation_time_1e18_per_ohm_m_s": {"300 K": [0.034, 0.34, 3.4, 30], "600 K": [0.031, 0.31, 3.1, 28], "900 K": [0.028, 0.28, 2.8, 25]}, "conductivity_over_relaxation_time_by_axis_1e18_per_ohm_m_s": {"a": {"300 K": [0.044, 0.44, 4.3, 38], "600 K": [0.04, 0.4, 3.9, 35], "900 K": [0.035, 0.35, 3.5, 32]}, "c": {"300 K": [0.014, 0.14, 1.4, 13], "600 K": [0.013, 0.13, 1.3, 12], "900 K": [0.012, 0.12, 1.2, 12]}}, "fermi_level_above_the_conduction_band_bottom_eV": {"300 K": [-0.12, -0.06, 0.01, 0.14], "600 K": [-0.29, -0.17, -0.05, 0.12], "900 K": [-0.49, -0.31, -0.13, 0.09]}, "conductivity_mass_in_electron_masses": {"300 K": [0.83, 0.83, 0.84, 0.95], "600 K": [0.91, 0.91, 0.92, 1.0], "900 K": [1.0, 1.0, 1.0, 1.1]}, "seebeck_mass_in_electron_masses": {"300 K": [2.3, 2.4, 2.4, 2.5], "600 K": [2.4, 2.4, 2.4, 2.5], "900 K": [2.4, 2.4, 2.4, 2.3]}, "highest_power_factor_over_relaxation_time_1e10_W_per_m_K2_s": {"300 K": 18, "600 K": 47, "900 K": 68}, "doping_at_that_power_factor_per_cm3": {"300 K": 3e+20, "600 K": 8e+20, "900 K": 1e+21}, "seebeck_coefficient_at_that_power_factor_microvolt_per_K": {"300 K": -136, "600 K": -147, "900 K": -167}, "gap_of_these_bands_eV": 6.19}, "structure": {"origin_choice": 2, "cell": {"a": 4.854, "c": 10.52}, "sites": [["Hf", "4a", 0, 0.25, 0.125], ["Ge", "4b", 0, 0.25, 0.625], ["O", "16f", 0.1725, 0.0182, 0.2933]], "relaxed_in": "r²SCAN", "starting_structure": "a measured one from the Crystallography Open Database"}, "ground_state": {"method": "r²SCAN", "program": "our DFT code", "energy_above_hull_meV_per_atom": 0, "magnetic_order": "none"}, "notes_on_the_results": {"notes": ["The bands are r²SCAN's, corrected by a fit to HSE06's own levels at 38 k-points. Near the edges the fit misses a point that is left out of it by about 4 meV, on average.", "The bands have a gap of 6.19 eV, against a gap of 4.99 eV in r²SCAN with spin–orbit coupling.", "Within 0.3 eV of their bottom, the conduction bands have minima at a point near k = (0.56, 0.14, 0.01) (4 valleys) and at Γ (one valley, 0.16 eV higher). Here k is in the reciprocal axes of the conventional cell. Valleys with a barrier of under 15 meV between them count as one.", "The remaining notes are on the crystal's structure and ground state.", "An estimate puts this formula's other structure higher. It rests on a stored DFT result in VASP's r²SCAN+D4, shifted by a fit to the scale of our DFT code's r²SCAN. Only the shift depends on a structure that a learned potential relaxed."]}, "run_times": {"this_property": ["Our DFT code, r²SCAN+SOC single point with band energies, 7 runs (12 atoms, 75 k-points): from 12 s (bands at 8 k-points) to 1.7 min (bands at 113 k-points) on 16 vCPUs, summing to 4.6 min.", "Gaussian-process model of a hybrid's correction to the bands, 3 runs: 2 s each on 4 vCPUs (AMD EPYC), summing to 6 s.", "Our DFT code, HSE06+SOC single point with band energies, 2 runs (12 atoms, 32 k-points, light settings): 4.2 min (bands at 18 k-points) and 6.1 min (bands at 12 k-points) on 16 vCPUs.", "BoltzTraP2, band interpolation and Boltzmann transport (12 atoms, 9 bands, 380 irreducible k-points): 9 s on 4 vCPUs (AMD EPYC).", "BoltzTraP2, band interpolation and search for valleys (12 atoms, 9 bands, 380 irreducible k-points): 3 s on 4 vCPUs (AMD EPYC).", "Together these used 4.0 vCPU-hours."]}}